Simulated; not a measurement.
{"formula": "Ca3Al2O6", "space_group": "I4/mmm", "property": "point defect", "of": {"defect": "interstitial Al"}, "method": {"name": "HSE06 supercell at one k-point, with the atoms held where r²SCAN left them after a search in PBEsol, and corrected for its size", "program": "VASP 6.6.1, with our DFT code for the band gap and the permittivities, and pydefect 0.10.1 for the correction"}, "notes": ["Charges from +3 to +1 were calculated, in a supercell of 99 atoms whose images lie 11.0 Å apart. There, at one mean-value k-point, away from Γ, VASP relaxed eight defect structures with PBEsol, and then, with r²SCAN, the best at each charge that the defect held. A relaxation stops, often at its first step in the second functional, once it is predicted to gain under 4 meV more in the first or 8 meV in the second, and that gain is counted. One that runs out of steps may have up to 50 meV left. The size correction (after Kumagai and Oba) uses a static permittivity of 12.1 to 17.3 by axis.", "Each charge's spin was chosen at a k-point that splits degenerate levels, and in PBEsol unless another came close there, so a higher one may be the true one. Only its likeliest places were calculated, so a lower one may have been missed. Only the nearest neighbours are listed, so longer bonds may be left out.", "The remaining notes are on the crystal's structure and ground state.", "The gap in r²SCAN is typically 20 to 30% too narrow, by our tests."], "caution": "Some of these results are doubtful; see the notes after them.", "structure": {"cell": {"a": 3.655, "c": 18.892}, "sites": [["Ca", "2a", 0, 0, 0], ["Ca", "4e", 0, 0, 0.1829], ["Al", "4e", 0, 0, 0.3975], ["O", "4e", 0, 0, 0.3031], ["O", "8g", 0, 0.5, 0.0832]], "relaxed_in": "r²SCAN", "starting_structure": "a calculated one from the Open Quantum Materials Database"}, "values": {"host_band_gap_eV": 4.21, "stable_charges": [3, 2, 1, 0], "further_charges_may_be_stable": true, "transition_levels": [{"charges": "+3/+2", "above_valence_band_eV": 3.28, "below_conduction_band_eV": 0.92}, {"charges": "+2/+1", "above_valence_band_eV": 3.57, "below_conduction_band_eV": 0.63}, {"charges": "+1/0", "above_valence_band_eV": null, "below_conduction_band_eV": null}]}, "ground_state": {"method": "r²SCAN", "program": "our DFT code", "energy_above_hull_meV_per_atom": 42, "magnetic_order": "none"}, "notes_on_the_results": {"notes": ["VASP then ran HSE06 on four of the defect's structures and on the perfect cell, with the atoms held. Those are the states that were stable in r²SCAN or might become so, and the hybrid hasn't tested any other charge. The valence-band top is the perfect cell's highest level, moved by r²SCAN's step from its k-point to the true top, and the gap of 4.2 eV is HSE06's by our DFT code.", "As the Fermi level rises through the gap, the defect's charge goes from +3 to +2, then +1, then 0. (+3/+2) lies 3.28 eV above the valence-band top and 0.92 eV below the conduction-band bottom. (+2/+1) lies 3.57 eV above the valence-band top and 0.63 eV below the conduction-band bottom. (+1/0) isn't settled: at a charge of 0, its electron might trap itself in so polar a crystal, and no distortion that would trap it was calculated. It isn't known whether the defect can turn negative.", "Counting from the valence-band top, the study from r²SCAN's energies, in the same gap, has (+3/+2) at 3.22 eV; (+2/+1) at 3.60 eV; (+1/0) not settled.", "At a charge of +3, it has 4 O at 1.75 Å. At a charge of +2, with one unpaired electron, it has 4 O at 1.74 Å. At a charge of +1, it has 4 O at 1.74 Å.", "Not every starting structure settled in the search for a distortion that traps an electron at a charge of +3, so a lower state at a charge of +2 may have been missed.", "HSE06 often makes so wide a gap too narrow, by a few tenths of an eV or, in the widest, by over 2 eV, so levels may lie further from one edge or both than is given, and one just inside the true gap may be missed."], "on_the_method": {"known_error": "This sort of defect wasn't checked systematically, but donors' levels deeper than 0.1 eV were 0.3 eV from measured ones on average, and anion vacancies' 0.5 eV."}}, "run_times": {"this_property": ["Our DFT code, r²SCAN single point (11 atoms, 100 k-points): 6 s on 4 vCPUs (Intel Xeon Platinum 8488C).", "Our DFT code, HSE06 single point with band energies (11 atoms, 49 k-points, bands at 1 k-point): 10 s on 16 vCPUs (AMD EPYC).", "Our DFT code, r²SCAN single point with band energies (11 atoms, 144 k-points, bands at 4 k-points): 5 s on 4 vCPUs (Intel Xeon 6975P-C).", "Our DFT code, r²SCAN DFPT Γ-point phonons, permittivity and Born charges with their ground state (11 atoms, 100 k-points, further k-points of its own for the field's response): 15 s on 16 vCPUs (AMD EPYC).", "pydefect, finite-size charge corrections, 18 runs: 2 to 4 s each on 4 vCPUs, summing to 45 s.", "Its runs, timed or not, include those on the perfect crystal, and the semilocal search for the defect's structures."]}}